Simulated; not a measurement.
{"fragment": "SiI2OCH(CH2N(CH3)2)(CH3)", "formula": "SiC5H12NOI2", "covered_by": "O*, 16 in the cell, or 10.4 a nm²", "face": "NiSi(111)", "about": "Part of a network of reactions for the thermal atomic layer deposition of NiSi on itself. The slab was cut from the crystal at rev-vdW-DF2's lattice (a = 5.156, b = 3.364, c = 5.600 Å), and is 8.2 Å thick, with its lowest 57% of atoms held and Ni and Si outermost. In rev-vdW-DF2 it had the lowest surface energy, by only 1 to 3%, of 39 endings of 9 low-index faces that aren't polar, each in its smallest cell, at chemical potentials midway between those of the film's equilibria with its two neighbouring solids. In rev-vdW-DF2's tests of this slab with Cl, CO and an adatom, a finer k-mesh than the energies' moved an energy of adsorption by up to 0.01 eV (0.8%), a wider cell (where the site was the same) by 0.009 eV (0.7%), and more held layers by 0.03 eV (2.3%), where the percentages are of those energies' mean size.", "method": "Plane-wave PAW DFT in our DFT code. rev-vdW-DF2 made the structures and vibrations, from starts that learned potentials proposed, and r²SCAN+rVV10, optB88-vdW and RPBE are single points on those structures. optB88-vdW is close kin to rev-vdW-DF2, so their agreement shows little. RPBE has no dispersion, so it binds large fragments too weakly, to the slab and to each other. A star marks what is adsorbed. Energies are electronic, with no zero-point energy unless they say so. PET-MAD ran with D3 dispersion. The slab is Ni56Si64, with its lowest 68 atoms held, in a cell of 1.54 nm² by 27.5 Å, with a dipole correction. Its k-mesh is 2×2 shifted for structures and 3×3 shifted for energies, which are extrapolated from a Gaussian smearing of 0.2 eV. Each energy had a search for lower electronic states. rev-vdW-DF2's also tested for a magnet, and the other methods have spin only where it found one. In a bond or a structure the slab's atoms are marked (s) and the layer's (l), and z is from the slab's highest atom under the layer alone. Atoms count as bonded within 1.22 times the sum of their covalent radii plus 0.1 Å, and hollows of different stacking aren't told apart. Wavenumbers are with the slab held still, so by the reduced mass the stretch of a bond to one of its atoms is too low, by up to about half where that atom is much the lighter. The layer is held still too, so the stretch of a heavy atom's bond to one of its light atoms can be several times too low. The layer's copies are spectators, and whatever the equation names is added to them. Every structure has that same count, which stay whole on the slab but are arranged anew, and its energy is taken against the layer alone, as its own search arranged it, which needn't be the lowest way. What is added can squeeze the spectators into the rest of a small cell, which can cost more than on a wide face at this coverage. Only a metal atom that is added, bare or in a complex, may bond to spectators, and not if one of its ligands is their like. Any other bond to one counts as another species, and so as another step. Whether such a layer would form, or last at a process's temperature, isn't tested here.", "the_layer_alone_in_rev-vdW-DF2": {"copies_by_their_bonds": {"O to 2 Si": 9, "O to 1 Ni and 2 Si": 5, "O to 2 Ni and 1 Si": 2}, "it_rebuilds_the_face": "It moves atoms of the slab by up to about 1.3 Å."}, "known_errors": ["Against 9 binding energies of H, O and small molecules on Ru, Rh and Ir, derived from measurements, the mean absolute error was 0.33 eV (29% of the mean size) in rev-vdW-DF2, 0.49 (43%) in r²SCAN+rVV10, 0.33 (29%) in optB88-vdW and 0.29 (25%) in RPBE. In rev-vdW-DF2, all of them were too strong. RPBE's error is mostly that of NH₃ and two alkanes, which it binds too weakly or not at all. In rev-vdW-DF2, 7 differences between them of over 0.2 eV (0.61 on average) were 25% off, and 100% had the right sign. So rev-vdW-DF2 missed our pass mark (0.2 eV and 25%, with differences under 50% off and 85% right in sign). Trends between faces are barely tested. No measured case had a halogen, a precursor or a large ligand, or was on Mo or a compound.", "That check is of clean faces. Among spectators only two values were checked, water's binding among O on Ru and CO's barrier to burning among O on Rh (with 0.44 of a layer, against the measured 0.5), and the mean absolute error was 0.18 eV (20% of the mean size) in rev-vdW-DF2, 0.33 (37%) in r²SCAN+rVV10, 0.18 (21%) in optB88-vdW and 0.27 (30%) in RPBE. These are too few for a pass.", "A lower arrangement may exist. A fragment that is no step's reactant has seldom had such a start.", "Of 161 random states and tops on covered faces, a search twice as long from another seed found one lower by over 0.1 eV for 29 (18%), by 1.12 eV at most, and only a higher one for 25. It found one for 1 of the 2 that had none.", "In 14 random cases with no spin in the narrower cells, VASP's r²SCAN+rVV10 gave the saddles' heights over their two ends within 0.008 eV of this program's on average (1.0% of their mean size), and 0.04 eV at worst."], "search": "The learned potential PET-MAD relaxed 120 starts, and then 64 changes to the lowest. Some were set aside, as one of the slab's atoms left its site (34 starts); it bonded to a spectator (14 starts); it broke up (8 starts). Another learned potential relaxed the lowest again. DFT relaxed 2 of the proposed structures.", "reaction": "5 CH4(g) + NH3(g) + H2O(g) + SiH4(g) + 2 HI(g) → SiI2OCH(CH2N(CH3)2)(CH3)* + 9.5 H2(g)", "its_energy_eV": {"covered": {"rev-vdW-DF2": 1.01, "r²SCAN+rVV10": 1.28, "optB88-vdW": 0.57, "RPBE": 4.65, "range": "4.08 eV, 217% of their mean size (0.71 eV without RPBE)", "signs": "agree"}, "clean": {"rev-vdW-DF2": -0.01, "r²SCAN+rVV10": 0.2, "optB88-vdW": -0.18, "RPBE": 3.58}}, "rise_from_the_clean_face_eV": {"rev-vdW-DF2": 1.02, "r²SCAN+rVV10": 1.08, "optB88-vdW": 0.74, "RPBE": 1.07, "range": "0.34 eV, 35% of their mean size (0.34 eV without RPBE)", "signs": "agree"}, "in_rev-vdW-DF2": {"bonded": "N to 1 Si; Si to 1 Si", "bonded_on_the_clean_face": "N to 1 Si; Si to 1 Ni; I to 1 Si", "bonds_to_the_slab_Å": {"N10–Si(s)": [2.1], "Si20–Si(s)": [2.39]}, "own_bonds_Å": {"C1–C5": 1.52, "C5–C7": 1.54, "C7–N10": 1.53, "N10–C11": 1.5, "N10–C15": 1.49, "C5–O19": 1.44, "O19–Si20": 1.65, "Si20–I21": 2.49, "Si20–I22": 2.48}, "bader_charge_e": -0.06, "bader_charges_e": {"C1": 0.02, "C5": 0.49, "C7": 0.23, "N10": -1.09, "C11": 0.26, "C15": 0.27, "O19": -1.36, "Si20": 1.57, "I21": -0.45, "I22": -0.46}, "work_function_eV": {"the_layer_alone": 5.74, "with_it": 4.82}, "wavenumbers_cm-1": "25 30 34 51 53 65 86 95 129 144 159 161 201 222 237 265 297 320 331 367 383 397 427 460 477 505 691 785 856 877 941 969 984 1047 1075 1086 1105 1132 1168 1195 1265 1306 1318 1361 1373 1389 1409 1425 1430 1432 1437 1448 1454 1457 2888 2950 2957 2959 2975 2992 3020 3033 3044 3048 3050 3095", "to_the_nearest_spectators_Å": ["H14–O(l) 2.13", "H6–O(l) 2.17", "H13–O(l) 2.42"], "structure_Å": "C1 0.00 0.00 4.19; H2 0.95 -0.47 4.47; H3 0.04 1.05 4.50; H4 -0.82 -0.50 4.73; C5 -0.23 -0.10 2.68; H6 0.62 0.31 2.13; C7 -1.55 0.59 2.27; H8 -2.06 -0.03 1.51; H9 -2.21 0.62 3.15; N10 -1.51 2.01 1.71; C11 -2.75 2.68 2.21; H12 -2.70 2.72 3.31; H13 -3.63 2.10 1.90; H14 -2.82 3.69 1.80; C15 -0.34 2.80 2.20; H16 -0.33 2.82 3.30; H17 0.60 2.39 1.81; H18 -0.44 3.83 1.84; O19 -0.38 -1.48 2.29; Si20 0.47 -2.89 2.40; I21 2.69 -2.70 3.51; I22 -0.91 -4.47 3.74; Si(s) -1.48 1.97 -0.38; Si(s) 0.90 -3.74 0.20; O(l) -3.43 4.83 0.10; O(l) 1.91 -0.40 0.52; O(l) -4.98 2.68 -0.02"}, "doubts": ["Some of these results are doubtful; see the notes after them."], "notes_on_the_results": {"doubts": ["SiI2OCH(CH2N(CH3)2)(CH3)*, with the layer, moves an atom of the slab by about 1.82 Å, so it doesn't simply lie on the face as that was cut.", "In rev-vdW-DF2 1 of 2 starts of SiI2OCH(CH2N(CH3)2)(CH3)* didn't stay as they were. The lowest of those moved an atom of the surface by 1.9 Å, 0.53 eV below the given state, which may be short-lived."]}, "run_times": ["a search for a fragment's layers with the learned potential PET-MAD (148 atoms): 8,500 s on 16 vCPUs (Intel Xeon).", "anneals by molecular dynamics, and relaxations with a learned potential, and not DFT (136 atoms): 166 s on one shared H100.", "relaxations with a learned potential, and not DFT, 2 runs (136 to 158 atoms): 1 to 2 s each on one shared H100.", "rev-vdW-DF2 relaxation of a slab in our DFT code, 7 runs (136 to 158 atoms): 142 to 673 s each on 16 vCPUs (AMD EPYC, Intel Xeon).", "rev-vdW-DF2 single point on a slab in our DFT code, with a search for lower electronic states, 5 runs (136 to 158 atoms): 52 to 2,230 s each on 16 vCPUs (AMD EPYC, Intel Xeon).", "a search for a fragment's poses with the learned potential PET-MAD (142 atoms): 2,059 s on 16 vCPUs (Intel Xeon).", "a search for a fragment's poses among spectators with the learned potential PET-MAD (158 atoms): 1,785 s on 16 vCPUs (Intel Xeon).", "r²SCAN+rVV10 single point on a slab in our DFT code, with a search for lower electronic states, 3 runs (136 to 158 atoms): 731 to 1,709 s each on 16 vCPUs (Intel Xeon).", "optB88-vdW single point on a slab in our DFT code, with a search for lower electronic states, 3 runs (136 to 158 atoms): 123 to 314 s each on 16 vCPUs (Intel Xeon).", "RPBE single point on a slab in our DFT code, with a search for lower electronic states, 3 runs (136 to 158 atoms): 123 to 185 s each on 16 vCPUs (Intel Xeon).", "rev-vdW-DF2 force constants of an adsorbate by finite differences in our DFT code, 4 runs (158 atoms): 1,222 to 2,293 s each on 16 vCPUs (Intel Xeon).", "a run of our DFT code that needed more memory (136 atoms): 632 s on 16 vCPUs (AMD EPYC).", "rev-vdW-DF2 single point on a slab in our DFT code, with a search for lower electronic states (136 atoms): 452 s on 32 vCPUs (Intel Xeon)."]}